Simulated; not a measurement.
{"formula": "Co3Ni2", "space_group": "R-3m", "property": "magnetic moments under pressure", "method": {"name": "r²SCAN, from cells of slightly less and more volume with the shape and atoms relaxed, at 0 K", "program": "dft", "known_error": "In our tests of r²SCAN on three strongly magnetic metals, the net moment's fall with pressure was within 12% of the measured one in two of them, but three times too small in YFe₂, and in 29 crystals whose d ln m/d ln V was 1 or more, another meta-GGA found no magnetic order in half, and typically differed by a factor of two in the rest."}, "notes": ["The remaining notes are on the crystal's structure and ground state.", "r²SCAN puts the magnetic metals Cr, Fe and Co too low in energy beside many of their compounds, so one that has been made can seem unstable, most of all where that element is among its competing phases.", "r²SCAN can give a metal moments that are too large, or that the real one lacks, and can choose the wrong order."], "structure": {"cell": {"a": 2.459, "c": 30.414}, "sites": [["Co", "3a", 0, 0, 0], ["Co", "6c", 0, 0, 0.1994], ["Ni", "6c", 0, 0, 0.4]], "relaxed_in": "r²SCAN", "starting_structure": "a calculated one from the Alexandria database"}, "values": {"log_moment_slope_with_log_volume": 0.45, "hydrostatic_bulk_modulus_GPa": 225}, "ground_state": {"method": "r²SCAN", "program": "dft", "energy_above_hull_meV_per_atom": 37, "magnetic_order": "ferromagnetic"}, "notes_on_the_results": {"notes": ["With 2% less and more volume (steps of 0.02 in ln V), and the shape and atoms relaxed, in the same magnetic order, the pressure changes by +4.71 and −4.30 GPa, which is a bulk modulus of 225 GPa. Each 1% of volume changes a by 0.32% and c by 0.35%.", "The integral of the spin density's size, which is 1.62 μB per atom, changes by −0.95% when squeezed and by +0.86% when stretched, so d ln m/d ln V is 0.45. The net moment changes by −0.047 and +0.041 μB per formula unit.", "The remaining notes are on the crystal's structure and ground state.", "Another structure of this formula, one built by analogy with a form of Fe₃Ni₂, in space group P4/mmm, lies 17 meV per atom below the crystal."]}, "run_times": {"this_property": ["r²SCAN relaxation in a fixed cell, 5 runs (5 atoms, 1,600 k-points, spin-polarised): from 12 s (1 step) to 20 s (3 steps) on 16 vCPUs (AMD EPYC), summing to 78 s."]}}